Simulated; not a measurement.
{"formula": "Sc2Pd4InSn", "space_group": "R-3m", "property": "plasma frequency and Fermi velocity", "method": {"name": "r²SCAN", "program": "The DFT code and BoltzTraP2 26.3.1", "known_error": "In our tests on 28 metals, its plasma frequencies missed the measured ones by 13% in the median and were mostly too high, most of all in the magnets Fe and FeSn, at 1.7 and 2.6 times the measured."}, "notes": ["BoltzTraP2 interpolated the bands from 396 irreducible k-points. The sums over the Fermi surface are at 300 K, without spin–orbit coupling. The plasma frequency is Drude's, unscreened. All electrons are taken to have one mean free path λ, which isn't calculated. Correlations that make electrons heavier are left out."], "values": {"plasma_frequency_eV": 4.76, "rms_fermi_velocity_1e5_m_per_s": 5.7, "resistivity_times_mean_free_path_1e-16_ohm_m2": 13.0, "lowest_plasma_frequency_eV": 4.41, "highest_plasma_frequency_eV": 4.92, "resistivity_times_mean_free_path_along_best_axis_1e-16_ohm_m2": 12.1, "resistivity_times_mean_free_path_along_worst_axis_1e-16_ohm_m2": 15.3}, "structure": {"cell": {"a": 4.619, "c": 22.645}, "sites": [["Sc", "6c", 0, 0, 0.2505], ["Pd", "6c", 0, 0, 0.1252], ["Pd", "6c", 0, 0, 0.3754], ["In", "3a", 0, 0, 0], ["Sn", "3b", 0, 0, 0.5]], "relaxed_in": "r²SCAN", "starting_structure": "a calculated one from the Alexandria database"}, "ground_state": {"method": "r²SCAN", "program": "dft", "energy_above_hull_meV_per_atom": 0, "magnetic_order": "none"}, "notes_on_the_results": {"notes": ["The plasma frequency is 4.92 eV in the ab plane and 4.41 along c, with a root mean square of 4.76. On their own k-mesh, these sums have 0.46 states per eV and atom at the Fermi level.", "The resistivity times λ is 12.1 × 10⁻¹⁶ Ω m² in the ab plane and 15.3 along c, with a harmonic mean of 13.0."]}, "run_times": {"this_property": ["r²SCAN single point with band energies, 2 runs (8 atoms, 392 k-points): 17 s (bands at 58 k-points) and 27 s (bands at 144 k-points) on 4 vCPUs (AMD EPYC).", "r²SCAN single point with band energies, 3 runs (8 atoms, 392 k-points): from 13 s to 20 s (both of those: bands at 320 k-points) on 16 vCPUs (AMD EPYC), summing to 49 s.", "BoltzTraP2, band interpolation and Boltzmann transport, 3 runs (8 atoms, 6 bands): from 6 s (58 irreducible k-points) to 7 s (396 irreducible k-points) on 4 vCPUs (AMD EPYC), summing to 19 s.", "Together these used 17 vCPU-minutes."]}}